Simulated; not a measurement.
{"formula": "Mg4Se3S", "space_group": "R3m", "property": "quasiparticle band gap", "method": {"name": "G₀W₀ from r²SCAN, without phonons or spin–orbit coupling, but for the values that name the coupling", "program": "dft", "known_error": "In our tests on 44 semiconductors without heavy atoms, none an oxide, G₀W₀ from r²SCAN missed the measured band gap by 0.15 eV on average, and was more often too wide."}, "notes": ["For the gap with spin–orbit coupling, each band edge is moved as the coupling moves it in r²SCAN.", "Excitons absorb light below this gap: by some tens of meV in a covalent semiconductor, by up to several tenths of an eV in an oxide, and by 1 to 4 eV where molecular ions or separate groups, such as NO₂⁻ or VO₄³⁻, hold them.", "The DFT code gives the quasiparticle levels, and our own scripts extrapolate them in plane waves and k-points and interpolate them onto a denser mesh of k-points."], "caution": "The crystal's structure or ground state is in some doubt; see the notes after the results.", "values": {"band_gap_eV": 4.69, "gap_type": "direct", "valence_top_at": "Γ", "conduction_bottom_at": "Γ", "least_direct_gap_eV": 4.69, "numerical_error_eV": 0.06, "quasiparticle_weight_at_valence_top": 0.79, "quasiparticle_weight_at_conduction_bottom": 0.83, "gap_between_the_same_states_in_r²SCAN_eV": 3.39, "gap_between_the_same_states_with_bare_exchange_eV": 9.5, "band_gap_with_spin_orbit_eV": 4.57, "least_direct_gap_with_spin_orbit_eV": 4.57}, "structure": {"cell": {"a": 4.14, "c": 40.621}, "sites": [["Mg", "3a", 0, 0, 0], ["Mg", "3a", 0, 0, 0.2483], ["Mg", "3a", 0, 0, 0.4965], ["Mg", "3a", 0, 0, 0.7447], ["Se", "3a", 0, 0, 0.1851], ["Se", "3a", 0, 0, 0.4334], ["Se", "3a", 0, 0, 0.9368], ["S", "3a", 0, 0, 0.6845]], "relaxed_in": "r²SCAN+rVV10", "starting_structure": "a calculated one from the Materials Project"}, "ground_state": {"method": "r²SCAN+rVV10", "program": "dft", "energy_above_hull_meV_per_atom": 39, "band_gap_eV": 3.32, "magnetic_order": "none"}, "notes_on_the_results": {"notes": ["G₀W₀ starts from r²SCAN without rVV10, whose gap on this structure is 3.39 eV.", "On 25 k-points, with the screening and the empty bands cut off at 100 eV, G₀W₀'s gap is an unconverged 4.47 eV. Extrapolating the mesh, from 16 and 25 points, changes that by +0.02 eV. Extrapolating the basis, by runs with harder PAW files and cutoffs of up to 260 eV on a coarser mesh, and by a remainder that is fitted to higher cutoffs in small cells, changes it by +0.20 eV. The numerical error is about ±0.06 eV, mostly from the basis.", "The remaining notes are on the crystal's structure and ground state.", "Another structure of this formula, one from Alexandria in space group Pmn2_1, lies 11 meV per atom below the crystal."]}, "run_times": {"this_property": ["G₀W₀@r²SCAN quasiparticle energies with their ground state, 5 runs (8 atoms): from 7 s (4 k-points, 503 bands, 100 eV screening cutoff) to 30 s (25 k-points, 503 bands, 100 eV screening cutoff) on 4 vCPUs (AMD EPYC), summing to 87 s.", "G₀W₀@r²SCAN quasiparticle energies with their ground state (8 atoms, 4 k-points, 1,960 bands, 260 eV screening cutoff): 28 s on 16 vCPUs (Intel Xeon).", "r²SCAN+rVV10 single point with band energies (8 atoms, 64 k-points, bands at 4 k-points): 8 s on 4 vCPUs (Intel Xeon Platinum 8488C).", "r²SCAN single point, 2 runs (8 atoms): 7 s (64 k-points) and 10 s (196 k-points) on 4 vCPUs (AMD EPYC).", "r²SCAN single point with band energies, 2 runs (8 atoms, 64 k-points): 7 s (bands at 8 k-points) and 14 s (bands at 41 k-points) on 4 vCPUs (AMD EPYC).", "r²SCAN+SOC single point with band energies (8 atoms, 64 k-points, with a search for the band edges over many further k-points): 27 s on 4 vCPUs (Intel Xeon 6975P-C).", "Together these used 18 vCPU-minutes."]}}